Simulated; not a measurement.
{"formula": "IrGe", "space_group": "Pnma", "property": "relaxed structure and ground state", "method": {"name": "optB88-vdW", "program": "VASP 6.6.1", "in_general": "The crystal is relaxed with density functional theory in VASP, a plane-wave PAW code, using optB88-vdW, a nonlocal van der Waals functional, with spin. DFT starts from a learned potential's guess (PET-MAD or PET-OMat) where that lies near the starting structure, and from the starting structure too where the guess goes far. A few collinear magnetic orders are tried wherever a moment survives, and the relaxation keeps the starting symmetry unless such an order lowers it. All this is at 0 K, for perfectly ordered crystals, without zero-point energy, spin–orbit coupling or a Hubbard U. VASP gives the energies, forces and stresses, and our own optimiser moves the atoms and the cell, with the stress corrected for the finite cutoff."}, "values": {"volume_Å3_per_atom": 16.15, "density_g_per_cm3": 13.61, "formation_energy_eV_per_atom": -0.288, "band_gap_eV": 0.0, "magnetic_order": "none"}, "structure": {"cell": {"a": 5.601, "b": 3.649, "c": 6.322}, "sites": [["Ir", "4c", 0.0015, 0.25, 0.2122], ["Ge", "4c", 0.1984, 0.25, 0.5815]], "relaxed_in": "optB88-vdW", "starting_structure": "a measured one from the Crystallography Open Database", "before_relaxation": {"space_group": "Pnma", "cell": {"a": 5.611, "b": 3.49, "c": 6.281}, "sites": [["Ir", "4c", 0.01, 0.25, 0.192], ["Ge", "4c", 0.185, 0.25, 0.59]]}}, "measured": ["Measured at an unlisted temperature: a = 5.611 Å, b = 3.490 Å and c = 6.281 Å (Wyckoff, Crystal Structures, volume 1, 1963; COD 9008933). The relaxed volume is 5.0% larger. In the measured cell, the relaxed fractional coordinates put every atom within 0.14 Å of its measured place."], "notes_on_the_results": {"notes": ["Relaxed IrGe: space group Pnma, 8 atoms in the primitive cell, 16.15 Å³ per atom, 13.61 g/cm³", "Neighbours: Ir has 6 Ge at 2.51 to 2.62 Å and 2 Ir at 2.84 Å. Ge has 6 Ir at 2.51 to 2.62 Å [distorted trigonal prism]. The shortest Ge–Ge distance is 3.05 Å.", "Formation energy: −0.288 eV per atom, from fcc Ir (space group Fm-3m) and Ge (space group Fd-3m).", "Magnetism: no moments. No lower state came from starting with parallel spins.", "Band gap (optB88-vdW): none, so it is a metal. The density of states at the Fermi level, averaged over about 0.1 eV, is 0.55 per eV per atom."]}, "run_times": {"this_calculation": ["VASP, optB88-vdW single point, 4 runs (8 atoms): from 36 s (54 k-points, spin-polarised, light settings) to 85 s (200 k-points, spin-polarised, light settings) on 16 vCPUs, summing to 4.2 min.", "The learned potential PET-OMat, finite-difference Hessian to precondition DFT's relaxation, 2 runs (8 atoms): 8 to 9 s each on 4 vCPUs (AMD EPYC).", "VASP, optB88-vdW relaxation, 2 runs (8 atoms): 2.7 min (144 k-points, 4 steps) and 2.9 min (360 k-points, 3 steps) on 16 vCPUs.", "VASP, optB88-vdW single point with band energies (8 atoms, 360 k-points, bands at 176 k-points): 2.2 min on 16 vCPUs (AMD EPYC).", "Together these used 3.2 vCPU-hours."]}}